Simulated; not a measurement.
{"formula": "Sr4Ti4O11", "space_group": "Amm2", "property": "surface energy and work function", "of": {"face": "(1 1 1)", "terminations": ["half a plane of Ti, with O at 0.91 Å beneath it as cut", "half a plane of Ti, with Sr2O5 at 1.17 Å, 2 Ti at 2.31 Å and Sr2O5 at 3.39 Å beneath it as cut"]}, "method": {"name": "r²SCAN on a slab", "program": "dft", "known_error": "In our r²SCAN tests on four faces of Fe and Ni, work functions were 0.25 to 1.0 eV too low, and Fe's mean surface energy matched measurement; other magnets' are untested."}, "notes": ["The slab was started in the crystal's magnetic order, and no other was tried at the face.", "The surface stress is rough: in our test on one face of a metal, it went from 0.8 to 1.9 N/m with the mesh and the thickness.", "The cut leaves half of one plane on each side, and a face that ends in a whole plane can have very different values.", "The cut breaks 20.7 Sr–O (2.65 to 2.98 Å) and 9.4 Ti–O (1.94 to 2.02 Å) bonds per nm², for the two new faces together.", "The slab's two sides differ, so its energy and stress are their means, and any pair of numbers is in the order of the terminations.", "The slab's atoms weren't shaken in DFT, so any distortion that orders the orbitals at the face may have been missed. In our tests with a U on six faces whose ions have a choice of orbitals, shaking lowered two surface energies, by 12 and 23%.", "The slab is bare and stoichiometric. A learned potential (PET-OMat) chose its cut and starting positions, from which r²SCAN relaxed it, with its middle held. A reconstruction may have been missed, and no other thickness was tried.", "The remaining notes are on the crystal's structure and ground state.", "Without a U, r²SCAN can turn an insulating oxide or halide with moments into a metal.", "r²SCAN can give a metal moments that are too large, or that the real one lacks, and can choose the wrong order."], "caution": "Some of these results are doubtful; see the notes after them.", "structure": {"cell": {"a": 7.844, "b": 7.836, "c": 7.837}, "sites": [["Sr", "4c", 0.2375, 0, 0], ["Sr", "4c", 0.2406, 0, 0.4981], ["Ti", "4d", 0, 0.2473, 0.7483], ["Ti", "4e", 0.5, 0.2374, 0.2489], ["O", "2a", 0, 0, 0.2529], ["O", "2a", 0, 0, 0.7414], ["O", "2b", 0.5, 0, 0.2134], ["O", "4d", 0, 0.2438, 0.9977], ["O", "4e", 0.5, 0.2259, 0.4942], ["O", "8f", 0.2539, 0.2398, 0.7476]], "relaxed_in": "r²SCAN", "starting_structure": "a calculated one from the Open Quantum Materials Database", "slab": {"atoms": 57, "thickness_A": 13.6, "surface_cell": {"a": 5.54, "b": 9.6, "gamma": 90.0}}}, "values": {"mean_surface_energy_J_per_m2": 1.2, "work_function_eV": [2.37, 2.55], "mean_tensile_surface_stress_averaged_over_directions_N_per_m": -0.9, "outer_atoms_move_out_from_slab_middle_A": [{"Ti": -0.28}, {"Ti": -0.29}]}, "ground_state": {"method": "r²SCAN", "program": "dft", "energy_above_hull_meV_per_atom": 36, "magnetic_order": "ferromagnetic", "kind_of_order_is_decided_in_this_method": false}, "notes_on_the_results": {"notes": ["Relaxing moves O atoms by up to 2.4 Å, so the values are of a face that has rearranged, and may no longer end as it was cut.", "In r²SCAN+U (U = 1.4 eV on Ti) the crystal is a metal. Here it's relaxed and cut without the U, which our slabs keep only for closed shells, or for magnets with a clear gap. The slab's d or f electrons may still have settled in other orbitals than the crystal's, which isn't checked directly.", "Another cut of this face gives 1.22 J/m², as the mean of its two sides.", "The remaining notes are on the crystal's structure and ground state.", "The crystal's relaxation began in space group P1 with 19 atoms in the primitive cell, and ended within 0.03 Å of the higher symmetry of space group Amm2.", "The magnetic order is undecided, since the lowest states are too close to rank with confidence."]}, "run_times": {"this_property": ["The learned potential PET-OMat, first guess at the structure, which DFT may not use (19 atoms): 15 s on 4 vCPUs (AMD EPYC).", "The learned potential PET-OMat, screening and relaxations of candidate slabs, 3 runs (at most 96 atoms): from 2.6 min (1 face) to 8.5 min (12 faces) on 16 vCPUs (AMD EPYC), summing to 14 min.", "r²SCAN relaxation in a fixed cell, 6 runs (spin-polarised, cell with vacuum): from 2.1 min (38 atoms, 35 k-points, 6 steps) to 7.5 min (76 atoms, 21 k-points, 6 steps) on 16 vCPUs (AMD EPYC), summing to 28 min.", "r²SCAN single point, 10 runs (spin-polarised): from 82 s (19 atoms, 900 k-points) to 8.8 min (76 atoms, 40 k-points, cell with vacuum) on 16 vCPUs (AMD EPYC), summing to 45 min.", "Together these used 23 vCPU-hours.", "These runs were for 6 cuts of its faces together."]}}